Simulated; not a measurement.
{"formula": "CaPbBr4", "space_group": "C2/m", "property": "one free layer's structure and bands, and the energy to peel it off the crystal", "method": {"name": "r²SCAN+rVV10, with HSE06 for the gap that is marked so", "program": "dft", "known_error": "In our tests its exfoliation energies lay within the wide scatter of measurements for three crystals and 35% under the one measurement for a fourth, the gaps of 11 monolayers were on average a fifth narrower than tunnelling spectra give on a substrate (which itself narrows them), and the ionisation energies of three dichalcogenides were within 0.15 eV of the usual values on a substrate, so that with the narrow gaps their affinities came out 0.4 to 0.6 eV too large, while wide-gap BN's ionisation energy was 1.5 eV too small. Those tests were all without HSE06."}, "notes": ["X lies along the layer's a, and Y along its b.", "The layer's other figures leave out spin–orbit coupling.", "The shortest contact between the crystal's layers is Br–Br.", "The layer was relaxed with about 14 Å of vacuum between its images, keeping its symmetry, and wasn't tested for distortions or unstable vibrations. Its cell is converged to about 0.3% by its stress, with any steps made between relaxations in fixed cells.", "The space group and the ground state are the bulk crystal's, as are the sizes of the errors in the later notes, though their warnings about the method hold for the layer too.", "The remaining notes are on the crystal's structure and ground state.", "Without spin–orbit coupling, the gap in r²SCAN+rVV10 of a halide of Tl or Pb is typically about 10% too narrow.", "With spin–orbit coupling a gap in r²SCAN+rVV10 is usually too narrow, so it needn't be nearer the real one than the gap without."], "caution": "Some of these results are doubtful; see the notes after them.", "structure": {"free_layer": {"layer_group_in_its_standard_setting": "p2/m11", "cell": {"a": 4.285, "b": 7.525, "gamma": 90.0}, "columns": ["element", "x", "y", "height_Å"], "atoms": [["Ca", 0.0, 0.0, 0.0], ["Pb", 0.5, 0.5, 0.0], ["Br", 0.0, 0.3174, -1.643], ["Br", 0.5, 0.844, -1.58], ["Br", 0.5, 0.156, 1.58], ["Br", 0.0, 0.6826, 1.643]], "relaxed_in": "r²SCAN+rVV10"}, "bulk_crystal": {"cell": {"a": 14.531, "b": 4.293, "c": 7.539, "beta": 120.66}, "sites": [["Ca", "2a", 0, 0, 0], ["Pb", "2d", 0, 0.5, 0.5], ["Br", "4i", 0.1301, 0, 0.8106], ["Br", "4i", 0.3736, 0, 0.7198]], "relaxed_in": "r²SCAN+rVV10", "starting_structure": "a calculated one, made by putting other elements into a structure from the Materials Project or the Crystallography Open Database and relaxing it with the learned potential PET-OMat"}}, "values": {"exfoliation_energy_meV_per_Å2": 10.2, "exfoliation_energy_meV_per_atom": 55, "exfoliation_energy_from_a_better_stacking_meV_per_Å2": 10.6, "layer_band_gap_eV": 3.8, "layer_gap_is_direct": false, "layer_least_direct_gap_eV": 4.08, "layer_valence_top_at": "Y", "layer_conduction_bottom_at": "Γ", "layer_band_gap_hse06_eV": 4.25, "layer_band_gap_with_spin_orbit_eV": 3.21, "layer_ionisation_energy_eV": 7.2, "layer_electron_affinity_eV": 3.4, "layer_magnetic_order": "none", "layer_thickness_between_outermost_nuclei_Å": 3.29, "layer_strain_when_freed_percent": -0.2, "layer_spacing_in_the_crystal_Å": 6.25, "shortest_contact_between_layers_Å": 3.84}, "ground_state": {"method": "r²SCAN+rVV10", "program": "dft", "energy_above_hull_meV_per_atom": 21, "magnetic_order": "none"}, "notes_on_the_results": {"notes": ["By an estimate from runs of rigid layers, the crystal would gain 0.4 meV/Å² by sliding its layers to another stacking.", "Where the edges lie is less sure than the gap, since other valleys may come close.", "In HSE06, by the DFT code, at the same positions and without spin–orbit coupling, the layer's gap is 4.25 eV, indirect by 0.27 eV. The crystal's gap in HSE06 is 3.96 eV.", "In the DFT code's r²SCAN+rVV10, the layer's gap is 3.21 eV with spin–orbit coupling and 3.80 eV without."]}, "run_times": {"this_property": ["r²SCAN+rVV10 single point, 12 runs (6 atoms): from 5 s (90 k-points) to 12 s (18 k-points, cell with vacuum) on 4 vCPUs (AMD EPYC), summing to 77 s.", "r²SCAN+rVV10 relaxation in a fixed cell, 4 runs (6 atoms, 18 k-points, cell with vacuum, 4 steps): 12 to 20 s each on 4 vCPUs (AMD EPYC), summing to 61 s.", "r²SCAN+rVV10 single point with band energies, 4 runs (6 atoms, cell with vacuum): from 7 s (16 k-points, bands at 44 k-points) to 12 s (18 k-points, bands at 44 k-points) on 16 vCPUs (AMD EPYC), summing to 37 s.", "r²SCAN+rVV10 single point with band energies, 2 runs (6 atoms, 18 k-points, bands at 10 k-points, cell with vacuum): 10 to 11 s each on 4 vCPUs (AMD EPYC).", "HSE06 single point with band energies, 2 runs (6 atoms): 13 s (36 k-points, bands at 2 k-points) and 15 s (15 k-points, bands at 4 k-points, cell with vacuum) on 16 vCPUs (AMD EPYC).", "r²SCAN+rVV10+SOC single point with band energies, 2 runs (6 atoms, 12 k-points, cell with vacuum): 11 s (bands at 13 k-points) and 11 s (with a search for the band edges over many further k-points) on 16 vCPUs (AMD EPYC).", "Together these used 34 vCPU-minutes."]}}